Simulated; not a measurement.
{"formula": "SrGeO3", "space_group": "Pm-3m", "property": "relaxed structure and formation energy", "method": {"name": "r²SCAN", "program": "dft", "known_error": "On oxides and halides in our tests, it missed measured formation enthalpies by 0.07 eV per atom and volumes by 1% on average. Its competing phases and elements may have used any of our builds. Put on one zero, their energies agreed within 0.13 meV per atom in nine of ten, but about one magnetic run in fifty ended in another state."}, "notes": ["A learned potential took the relaxation's first steps, and DFT finished it. No distortion of lower symmetry was looked for, except any that an order of spins or orbitals brings, so the crystal may be unstable against one.", "The hull is built from a list of measured and predicted phases of these elements, in the same method. Most of those were relaxed by a learned potential and then loosely by DFT, which in a few left the potential's cell as it was.", "The measured crystal that matches it was made under high pressure, and may be only metastable at normal pressure.", "The formation energy is relative to fcc Sr (ferromagnetic in r²SCAN, unlike the real metal; the moments lower that metal by about 8 meV per Sr atom), diamond Ge and O₂ molecules.", "A real form can lie above another if it is made at high pressure or temperature. DFT can also misrank two forms, as r²SCAN puts rutile above anatase, and hcp Co above bcc."], "values": {"formation_energy_eV_per_atom": -2.437, "energy_above_hull_meV_per_atom": 84, "cohesive_energy_eV_per_atom": 5.28, "band_gap_eV": 0.95, "gap_is_direct": false, "least_direct_gap_eV": 1.71, "density_g_per_cm3": 6.29, "volume_Å3_per_atom": 11.0, "magnetic_order": "none", "dimensions_of_bonding": 3, "is_polar": false, "nearest_neighbours_Å": {"Ge–O": 1.9, "Sr–O": 2.69}, "neighbours": {"Sr": "12 O at 2.69 Å [SrO₁₂ cuboctahedron]", "Ge": "6 O at 1.90 Å [GeO₆ octahedron]", "O": "2 Ge at 1.90 Å (180° apart) and 4 Sr at 2.69 Å"}, "shortest_distances_of_other_pairs_Å": {"Sr–Ge": 3.29, "Sr–Sr": 3.8, "Ge–Ge": 3.8}, "lowest_mixture_of_other_formulas": [{"formula": "SrGe2O5", "space_group": "C2/c", "share_of_atoms": 0.533, "formation_energy_eV_per_atom": -2.251, "structure_is_by_analogy": true}, {"formula": "Sr2GeO4", "space_group": "Pna2_1", "share_of_atoms": 0.467, "formation_energy_eV_per_atom": -2.746, "structure_is_from": "the Materials Project"}], "energy_above_that_mixture_meV_per_atom": 44}, "measured": ["Measured at 298 K: a = 3.797 Å (Nakatsuka et al., Journal of Mineralogical and Petrological Sciences 113, 280, 2018; COD 1551299). That crystal was made under high pressure. The relaxed volume is 0.5% larger.", "The measured band gap is 2.7 eV, an indirect gap, at an unstated temperature, taken here to be of the form with space group Pm-3m (quoted by Liu et al., arXiv:2202.13494, 2022).", "The measured least direct gap is 3.5 eV, at an unstated temperature (quoted by Liu et al., arXiv:2202.13494, 2022).", "A measured gap includes the effects of vibrations and of spin–orbit coupling, which usually narrow it, and an optical one is lower again by the exciton's binding. Where the gap is indirect, a value that isn't said to be direct or indirect may be the lowest direct gap.", "Measured: band gap 2.7 eV (cubic perovskite).", "Measured: band gap 2.8 eV (cubic perovskite).", "Measured on SrGeO3 (triclinic, P-1): density 4.47 g/cm³ (direct density measurement).", "Measured: smallest direct gap 3.5 eV (cubic perovskite).", "Measured on SrGeO3 (C2/c): volume 15.91 Å³/atom (293 K, diffraction)."], "structure": {"cell": {"a": 3.803}, "sites": [["Sr", "1a", 0, 0, 0], ["Ge", "1b", 0.5, 0.5, 0.5], ["O", "3c", 0, 0.5, 0.5]], "relaxed_in": "r²SCAN", "before_relaxation": {"source": "a calculated one from the Open Quantum Materials Database", "space_group": "Pnma", "cell": {"a": 5.406, "b": 7.654, "c": 5.424}, "sites": [["Sr", "4c", 0.0056, 0.25, 0.4994], ["Ge", "4a", 0, 0, 0], ["O", "4c", 0.4992, 0.25, 0.5293], ["O", "8d", 0.237, 0.515, 0.7367]]}}, "notes_on_the_results": {"notes": ["The crystal's relaxation began in space group Pnma with 20 atoms in the primitive cell, and ended within 0.03 Å of the higher symmetry of space group Pm-3m.", "Through its 12 O, Sr shares faces with 6 Sr and 8 Ge, and corners with 12 Sr. Through its 6 O, Ge shares faces with 8 Sr, and corners with 6 Ge (Ge–O–Ge 180°).", "The crystal lies 84 meV per atom above another structure of this formula, a measured one (COD 1530475) in space group P-1. That structure has a formation energy of −2.521 eV per atom and 15.1 Å³ per atom, and is listed with 60 atoms in its primitive cell. On its own mesh of k-points, that structure's gap is 4.1 eV in r²SCAN.", "The relaxed crystal is itself among the listed phases, one from the Materials Project, and the Materials Project or the COD lists a sample in its space group.", "No moments survive from a start with parallel spins.", "The band gap is indirect, from R to Γ. The least direct gap lies at Γ.", "At its size, the gap in r²SCAN is typically 20 to 40% too narrow, by our tests, and can be under half the real one."]}, "run_times": {"relaxation_and_ground_state": ["The learned potential PET-MAD, first guess at the structure, which DFT may not use (20 atoms): 10 s on 4 vCPUs (Intel Xeon).", "r²SCAN single point, 3 runs: from 6 s (5 atoms, 256 k-points, spin-polarised) to 21 s (20 atoms, 36 k-points, spin-polarised) on 4 vCPUs (Intel Xeon), summing to 33 s.", "r²SCAN relaxation, 2 runs: 8 s (5 atoms, 500 k-points, 2 steps) and 38 s (20 atoms, 36 k-points, 9 steps) on 4 vCPUs (Intel Xeon).", "r²SCAN relaxation, 2 runs (20 atoms): 9 s (96 k-points, 4 steps) and 9 s (200 k-points, 2 steps) on 16 vCPUs.", "r²SCAN single point with band energies, 2 runs (5 atoms, 500 k-points): 7 s (bands at 85 k-points) and 8 s (bands at 4 k-points) on 4 vCPUs (Intel Xeon).", "Together these used 12 vCPU-minutes."]}}